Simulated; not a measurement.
{"formula": "CaPb2TeO6", "space_group": "P2_1/c", "property": "effective masses", "method": {"name": "r²SCAN without spin–orbit coupling or phonons, as the bare bands' conductivity masses, averaged over each edge's carriers at 300 K", "program": "The DFT code and BoltzTraP2 26.3.1", "known_error": "Without spin–orbit coupling, masses in compounds of Tl, Pb, Bi, Po or At can be far off, and in our tests on two lead chalcogenides were about four times the measured ones or more."}, "notes": ["A carrier's mass is the harmonic mean over directions.", "The distance to the next band is the least at one k-point, among the states within 0.1 eV of the edge.", "Spin–orbit coupling on its heavy atoms can change the masses markedly.", "Coordinates of k are in the reciprocal axes of the conventional cell.", "The remaining notes are on the crystal's structure and ground state.", "The gap in r²SCAN is typically 20 to 30% too narrow, by our tests.", "With spin–orbit coupling a gap in r²SCAN is usually too narrow, so it needn't be nearer the real one than the gap without."], "caution": "Some of these results are doubtful; see the notes after them.", "structure": {"cell": {"a": 5.69, "b": 6.109, "c": 10.125, "beta": 124.31}, "sites": [["Ca", "2a", 0, 0, 0], ["Pb", "4e", 0.2249, 0.0536, 0.7292], ["Te", "2d", 0.5, 0, 0.5], ["O", "4e", 0.2147, 0.1854, 0.4907], ["O", "4e", 0.2524, 0.7557, 0.4566], ["O", "4e", 0.3234, 0.0423, 0.273]], "relaxed_in": "r²SCAN", "starting_structure": "a calculated one from the Alexandria database"}, "values": {"electron_mass_mₑ": 0.6, "electron_masses_by_direction_mₑ": {"along b": 0.55, "normal to the ab plane": 0.6, "along a": 0.68}, "electron_density_of_states_mass_mₑ": 1.2, "effective_density_of_conduction_states_at_300_K_per_cm3": 3.3e+19, "conduction_bottom_at": "zone-boundary point k = (0.5, 0.5, −0.5)", "distance_to_the_next_conduction_band_eV": 0.0, "hole_mass_mₑ": 2.5, "hole_masses_by_direction_mₑ": {"at 3° from the normal to the ab plane": 1.8, "along b": 2.5, "at 3° from a": 4.4}, "hole_density_of_states_mass_mₑ": 4.0, "effective_density_of_valence_states_at_300_K_per_cm3": 2e+20, "valence_top_at": "near k = (0, 0.3, 0)", "distance_to_the_next_valence_band_eV": 0.0}, "ground_state": {"method": "r²SCAN", "program": "dft", "energy_above_hull_meV_per_atom": 9, "magnetic_order": "none"}, "notes_on_the_results": {"notes": ["Two bands meet at the conduction bottom, to within 5 meV.", "HSE06 puts the valence top at zone-boundary point k = (0.5, 0.5, −0.5), so the holes' masses may differ from these.", "The remaining notes are on the crystal's structure and ground state.", "The crystal lies 9 meV per atom above another structure of this formula, one from OQMD in space group P2_1/c too but with its atoms arranged differently."]}, "run_times": {"this_property": ["r²SCAN single point with band energies, 6 runs (20 atoms, 36 k-points): from 14 s (bands at 63 k-points) to 30 s (bands at 320 k-points) on 16 vCPUs (Intel Xeon), summing to 2.2 min.", "r²SCAN single point with band energies (20 atoms, 36 k-points, bands at 1 k-point): 13 s on 4 vCPUs (Intel Xeon).", "BoltzTraP2, band interpolation and Boltzmann transport (20 atoms, 6 bands, 746 irreducible k-points): 33 s on 4 vCPUs (AMD EPYC).", "Together these used 38 vCPU-minutes."]}}